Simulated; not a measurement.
{"formula": "Zr3CoIr2Al3", "space_group": "P-62m", "property": "Mössbauer parameters", "of": {"nucleus": "193Ir"}, "method": {"name": "r²SCAN", "program": "dft", "known_error": "These runs use the DFT code's usual PAW data, as the ground state did."}, "notes": ["The hyperfine field rests on the calculated magnetic order, leaves out its orbital and dipolar parts, which can be as large, and isn't given as a value. It has hardly been tested at this nucleus, and may be several times off.", "Spin–orbit coupling is left out, which can move the gradients at and beside Ir. In our tests it moved some heavy elements' by next to nothing, and Bi's in Bi₂Se₃ by over half.", "The gradients are those of the magnetic state, whose order, uneven filling of the orbitals or slight distortion can give a site a gradient or an asymmetry that the structure's symmetry forbids.", "The remaining notes are on the crystal's structure and ground state.", "r²SCAN puts the magnetic metals Cr, Fe and Co too low in energy beside many of their compounds, so one that has been made can seem unstable, most of all where that element is among its competing phases.", "r²SCAN can give a metal moments that are too large, or that the real one lacks, and can choose the wrong order."], "values": {"sites": {"Ir": {"isomer_shift_mm_per_s": 2.03, "quadrupole_splitting_mm_per_s": 6.34, "Vzz_1e21_V_per_m2": 41.1, "asymmetry": 0.0, "Vzz_axis": "along c", "contact_hyperfine_field_T": null}}}, "structure": {"cell": {"a": 7.078, "c": 3.477}, "sites": [["Zr", "3f", 0.403, 0, 0], ["Co", "1a", 0, 0, 0], ["Ir", "2d", "1/3", "2/3", 0.5], ["Al", "3g", 0.7545, 0, 0.5]], "relaxed_in": "r²SCAN", "starting_structure": "a calculated one from the Open Quantum Materials Database"}, "ground_state": {"method": "r²SCAN", "program": "dft", "energy_above_hull_meV_per_atom": 55, "magnetic_order": "antiferromagnetic"}, "notes_on_the_results": {"notes": ["The parameters are for atoms at rest. Velocities are for the γ ray of 73 keV. The splitting has the sign of eQVzz, for the ground level's tabulated quadrupole moment Q of +751 mb (Stone, IAEA, INDC(NDS)-0833, 2021).", "At Ir the calculation gives a contact hyperfine field of zero.", "By Löwdin's projections in the DFT code, Ir's d orbitals hold 8.04 electrons, and dxy + dx²−y² − (dxz + dyz)/2 − dz² is +0.01, with z along the axis of Vzz. These counts move charge from anions to cations, so they compare only between sites with like neighbours, and to about 0.03 electron. A positive imbalance makes Vzz more positive, but uneven p orbitals, which aren't counted, often outweigh it.", "The isomer shift is against Ir metal, from the density at the nucleus by a straight line that is fitted to the measured shifts of 7 sites. So few sites make the known error itself unsure, and five of them are complex ions, which we calculated in salts of our own choice."]}, "run_times": {"this_property": ["r²SCAN single point with electric field gradients (18 atoms, 9×9×9 k-mesh, spin-polarised): 2.5 min on 16 vCPUs (Intel Xeon).", "r²SCAN single point with electric field gradients on a coarser k-mesh as a check (18 atoms, 300 k-points, spin-polarised): 11 min on 4 vCPUs (Intel Xeon).", "r²SCAN single point (18 atoms, 384 k-points, spin-polarised): 6.5 min on 16 vCPUs (AMD EPYC).", "Together these used 3.1 vCPU-hours."]}}